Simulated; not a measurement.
{"series": "CuCl*, on the clean faces of conductors", "what_changes": "the face", "about": "These values are gathered from the members' own records, and the series may have further members that aren't given here. A pair of members is compared in the methods that have both. The methods disagree on it if two put it in opposite orders, each by more than any stated margin, and it's otherwise too close to tell if one is within that margin. Signs are counted likewise. A percentage is null where the mean size is within the margin. Agreement between methods doesn't show that they're right.", "quantities": [{"quantity": "the energy of CuCl(g) → CuCl*, in eV", "methods_and_checks": ["Plane-wave PAW DFT. rev-vdW-DF2 made the structures and vibrations, from starts that learned potentials proposed, and r²SCAN+rVV10, optB88-vdW and RPBE are single points on those structures. optB88-vdW is close kin to rev-vdW-DF2, so their agreement shows little, and RPBE has no dispersion, so it binds large fragments too weakly. A star marks what is adsorbed. Each fragment is alone in its cell on a clean face, where a film that grows is crowded and rough. Energies are electronic, with no zero-point energy unless they say so. Against 9 binding energies of H, O and small molecules on Ru, Rh and Ir, derived from measurements, the mean absolute error was 0.33 eV (29% of the mean size) in rev-vdW-DF2, 0.49 (43%) in r²SCAN+rVV10, 0.33 (29%) in optB88-vdW and 0.29 (25%) in RPBE. In rev-vdW-DF2, all of them were too strong. RPBE's error is mostly that of NH₃ and two alkanes, which it binds too weakly or not at all. In rev-vdW-DF2, 7 differences between them of over 0.2 eV (0.61 on average) were 25% off, and 100% had the right sign. So rev-vdW-DF2 missed our pass mark (0.2 eV and 25%, with differences under 50% off and 85% right in sign). Trends between faces are barely tested. No measured case had a halogen, a precursor or a large ligand, or was on Mo or a compound. In all 26 whole reactions that were checked against tabulated enthalpies (of metal halides, carbonyls and RuO₄), all four methods put the way from the gaseous precursor to the film too far uphill, by a mean 1.6 to 1.9 eV a molecule (47% to 57% of the mean size). Their spread doesn't show this error, and how it's shared among the steps is unknown."], "members": [{"member": "Cu(111)", "rev-vdW-DF2": -2.44, "r²SCAN+rVV10": -2.93, "optB88-vdW": -2.47, "RPBE": -1.69}, {"member": "η₂-CuAl(001)", "rev-vdW-DF2": -3.52, "r²SCAN+rVV10": -3.88, "optB88-vdW": -3.56, "RPBE": -2.84}, {"member": "θ-CuAl₂(001)", "note": "In DFT 2 of its 7 starts didn't stay whole, and the lowest of those became Cu* + Cl*, so this minimum may be a high and short-lived one, whose energy is no guide to how strongly the face binds it.", "rev-vdW-DF2": -3.32, "r²SCAN+rVV10": -3.65, "optB88-vdW": -3.34, "RPBE": -2.73}, {"member": "θ-CuAl₂(101)", "rev-vdW-DF2": -3.48, "r²SCAN+rVV10": -4.01, "optB88-vdW": -3.44, "RPBE": -2.79}], "agreement": {"margin": 0.05, "all methods but RPBE": {"on_each_member's_sign": {"agree": 4, "disagree": 0}, "on_each_pair's_order": {"agree": 5, "disagree": 1}}, "all methods": {"on_each_member's_sign": {"agree": 4, "disagree": 0}, "on_each_pair's_order": {"agree": 5, "disagree": 1}}, "r²SCAN+rVV10 against rev-vdW-DF2": {"on_each_member's_sign": {"agree": 4, "disagree": 0}, "on_each_pair's_order": {"agree": 5, "disagree": 0, "too_close_to_tell": 1}, "mean_difference": -0.427, "mean_absolute_difference_as_percent_of_the_mean_size": 13.4, "mean_absolute_difference_in_changes_between_members_as_percent_of_their_mean_size": 21.5}, "optB88-vdW against rev-vdW-DF2": {"on_each_member's_sign": {"agree": 4, "disagree": 0}, "on_each_pair's_order": {"agree": 5, "disagree": 0, "too_close_to_tell": 1}, "mean_difference": -0.0125, "mean_absolute_difference_as_percent_of_the_mean_size": 1.0, "mean_absolute_difference_in_changes_between_members_as_percent_of_their_mean_size": 7.4}, "RPBE against rev-vdW-DF2": {"on_each_member's_sign": {"agree": 4, "disagree": 0}, "on_each_pair's_order": {"agree": 5, "disagree": 0, "too_close_to_tell": 1}, "mean_difference": 0.677, "mean_absolute_difference_as_percent_of_the_mean_size": 21.2, "mean_absolute_difference_in_changes_between_members_as_percent_of_their_mean_size": 14.4}}}]}